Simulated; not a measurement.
{"formula": "La2IrPt", "space_group": "P2_1/m", "property": "plasma frequency and Fermi velocity", "method": {"name": "r²SCAN", "program": "The DFT code and BoltzTraP2 26.3.1", "known_error": "In our tests on 28 metals, its plasma frequencies missed the measured ones by 13% in the median and were mostly too high, most of all in the magnets Fe and FeSn, at 1.7 and 2.6 times the measured."}, "notes": ["BoltzTraP2 interpolated the bands from 773 irreducible k-points. The sums over the Fermi surface are at 300 K, without spin–orbit coupling. The plasma frequency is Drude's, unscreened. All electrons are taken to have one mean free path λ, which isn't calculated. Correlations that make electrons heavier are left out."], "structure": {"cell": {"a": 6.008, "b": 4.33, "c": 8.052, "beta": 109.8}, "sites": [["La", "2e", 0.2222, 0.25, 0.4377], ["La", "2e", 0.2255, 0.25, 0.9243], ["Ir", "2e", 0.682, 0.25, 0.2926], ["Pt", "2e", 0.6773, 0.25, 0.7947]], "relaxed_in": "r²SCAN", "starting_structure": "a calculated one from the Open Quantum Materials Database"}, "values": {"plasma_frequency_eV": 4.41, "rms_fermi_velocity_1e5_m_per_s": 6.2, "resistivity_times_mean_free_path_1e-16_ohm_m2": 16.2, "lowest_plasma_frequency_eV": 3.99, "highest_plasma_frequency_eV": 4.66, "resistivity_times_mean_free_path_along_best_axis_1e-16_ohm_m2": 14.5, "resistivity_times_mean_free_path_along_worst_axis_1e-16_ohm_m2": 19.6}, "ground_state": {"method": "r²SCAN", "program": "dft", "energy_above_hull_meV_per_atom": 10, "magnetic_order": "none"}, "notes_on_the_results": {"notes": ["The plasma frequency is 4.66 eV at 4° from c, 4.55 along b and 3.99 at 4° from the normal to the bc plane, with a root mean square of 4.41. On their own k-mesh, these sums have 0.48 states per eV and atom at the Fermi level.", "The resistivity times λ is 14.5 × 10⁻¹⁶ Ω m² at 4° from c, 15.4 along b and 19.6 at 4° from the normal to the bc plane, with a harmonic mean of 16.2.", "The remaining notes are on the crystal's structure and ground state.", "The crystal lies 10 meV per atom above another structure of this formula, one built by analogy with a form of IrPtSn₂, in space group P-3m1."]}, "run_times": {"this_property": ["r²SCAN single point with band energies, 5 runs (8 atoms, 240 k-points): from 14 s to 25 s (both of those: bands at 320 k-points) on 16 vCPUs, summing to 1.7 min.", "BoltzTraP2, band interpolation and Boltzmann transport, 3 runs (8 atoms, 5 bands): from 3 s (110 irreducible k-points) to 5 s (773 irreducible k-points) on 4 vCPUs (AMD EPYC), summing to 11 s.", "Together these used 28 vCPU-minutes."]}}